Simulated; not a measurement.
{"material": "amorphous SiO₂/largely crystalline HfO₂ with an oxide layer of 50% Be and 50% Y", "family": "dipole layers between amorphous silica and largely crystalline hafnia", "design": {"dopant": "Be", "codopant": "Y", "share": 50}, "added_cations_1e14_per_cm2": {"Be": 3.63, "Y": 3.63}, "method": "Learned potentials made this structure. NEP89 quenched the two films, and PET-MAD relaxed them, and then, with every mass set to 25 u, melted the middle of the stack at 5000 K, held it at 3200 K for 4.5 ps, cooled it to 1400 K in 9 ps and then to 100 K, and relaxed it. r²SCAN at 500 eV (PAW, Γ point, dipole correction) then relaxed it for up to 12 steps, towards 0.12 eV/Å. Atoms tagged 0 stayed where the potentials put them, and those tagged 2 moved as one body. The undoped stacks' and crystalline oxides' values were calculated beforehand in the DFT code, with the same PAW files. A threshold shift is the vacuum step of a blank, which is the same stack with a layer of HfO₂, less this stack's.", "check_against_measurements": "This method missed its check: for six elements, differences between mean shifts were 0.32 V off, where 0.25 was allowed and predicting no change gives 0.44. That supports a large change's direction, and not its size. The other quantities are unchecked. No measured shift was compared for Be. Measured with Y alone, in other stacks: −0.14 V for 0.1 nm of its oxide, and −0.22 V for 0.7 nm (Zheng et al., IEEE Transactions on Electron Devices, 2022).", "limits": "There is no silicon channel, gate metal or fixed charge, and the layer was put at the interface by hand. The potentials have no explicit long-range electrostatics. PET-MAD's energies favour large dipoles more than r²SCAN's do, so it probably exaggerates differences between layers. The slab's free faces can set its gap. The melt's height is fixed by an assumed volume for each oxide, which the added thickness mostly repeats.", "note": "This is one small glass. Its step scatters from glass to glass by 0.6 to 1.2 V, depending on the layer, so only the mean of many is a prediction. A state's shares are as the DFT code divides it among the atoms, and another division would give other shares.", "zero_of_the_shifts": "The blank only adds HfO₂ to HfO₂, which should shift nothing, yet its vacuum step lies 0.26 ± 0.05 V from that of the stack with no layer, for an unknown cause. So the zero of these shifts is unsure by about that much, and those from the blank were mostly more negative than the measured ones. This layer's mean shift is negative from the blank and positive from the stack with no layer, so the calculation doesn't show which way it moves a threshold.", "threshold_shift_of_all_cells_V": {"mean": -0.148, "standard_error": 0.07, "cells": 128, "mean_from_the_stack_with_no_layer": 0.117}, "r2SCAN": {"vacuum_step_hafnia_less_silica_eV": -2.064, "slab_gap_eV": 3.477, "highest_filled_state_shares": {"Si": 0.03, "O": 0.95, "Hf": 0.0, "Y": 0.02, "Be": 0.0}, "lowest_empty_state_shares": {"Si": 0.0, "O": 0.41, "Hf": 0.59, "Y": 0.0, "Be": 0.0}, "threshold_shift_V": 0.904, "largest_force_left_eV_per_angstrom": 0.116, "dopants": {"Be": {"effective_coordination_number": 3.2, "oxygen_bond_angstrom": 1.595, "share_of_its_oxygens_on_Si": 0.55, "share_of_its_oxygens_on_Hf": 0.45}, "Y": {"effective_coordination_number": 5.14, "oxygen_bond_angstrom": 2.251, "share_of_its_oxygens_on_Si": 0.65, "share_of_its_oxygens_on_Hf": 0.48}}, "Si_O_Si_bridges": 39, "oxygens_on_one_Si": 18, "O_O_bonds": 0}, "structure_from_the_learned_potentials": {"cell_angstrom": [10.5, 10.5, 29.0], "elements": "Si Si O O Si O Si O Si Si O O O O O O Si O O Si O O Si O O O O O Si O O O O Si O O Si Si O O Si O Si Si O O Si Si O O O O O O Si O O O O O O O Si O O Si O Si Si O O Si O O O O O O Hf O Hf O O O Hf O O O O O O O Hf O O Hf O O O Hf O Hf Hf Hf Hf O Hf O Hf Hf O Hf O O O O O Hf O O Hf Hf O O Hf Hf O O O O O O O O O Hf Hf O O O Hf O Hf Hf O O Y Be Be Y O Y Be O O O Y Be O O O O", "tags": "010100001110000111011110010011111110011000011100010101100011100111101110222111122111211111221222111121221221211221212112212121111211122211211112111111111111111111", "positions_angstrom": [[4.026, 0.804, 6.301], [0.215, 3.873, 11.387], [7.85, 9.579, 5.455], [10.434, 4.562, 9.953], [6.425, 9.243, 6.213], [7.815, 1.216, 8.669], [9.622, 6.257, 6.13], [5.628, 2.714, 8.948], [8.155, 2.88, 12.292], [1.635, 1.356, 11.326], [4.051, 6.814, 13.615], [0.784, 2.546, 5.61], [5.471, 4.987, 5.662], [0.204, 5.222, 5.43], [9.85, 6.064, 7.749], [8.222, 6.63, 9.772], [6.716, 1.846, 9.778], [1.956, 9.413, 9.194], [6.724, 6.075, 7.722], [6.62, 6.459, 9.313], [1.624, 4.418, 12.007], [3.687, 3.841, 10.459], [3.126, 3.696, 11.988], [9.876, 7.841, 5.783], [8.093, 5.905, 5.621], [5.909, 7.73, 9.965], [2.8, 4.302, 5.55], [1.184, 4.244, 7.623], [0.326, 2.491, 15.99], [6.054, 0.583, 10.487], [1.546, 6.527, 9.004], [2.276, 1.558, 9.843], [3.789, 0.56, 14.338], [4.783, 4.064, 9.267], [5.814, 5.16, 9.876], [3.598, 0.368, 7.835], [8.024, 10.09, 8.579], [3.246, 7.823, 12.61], [1.74, 2.535, 15.09], [4.524, 2.376, 6.145], [1.084, 0.961, 5.914], [5.212, 10.276, 5.829], [9.383, 9.387, 6.025], [8.998, 7.872, 10.441], [0.313, 2.263, 11.219], [1.372, 10.359, 11.743], [1.238, 4.073, 6.011], [2.177, 0.593, 8.623], [4.113, 4.438, 7.802], [8.394, 7.607, 16.908], [6.049, 7.687, 5.814], [4.277, 9.149, 12.534], [2.629, 0.649, 5.433], [8.306, 9.323, 9.99], [8.8, 7.284, 13.471], [6.734, 9.429, 7.815], [9.28, 9.691, 7.63], [1.032, 0.646, 7.501], [7.367, 2.886, 10.871], [2.693, 2.103, 12.325], [0.079, 7.972, 10.43], [10.432, 10.447, 5.332], [4.257, 4.004, 6.245], [5.041, 8.812, 15.109], [9.352, 4.012, 12.234], [1.638, 7.945, 9.865], [8.482, 7.927, 11.99], [0.467, 5.274, 8.643], [4.838, 9.933, 13.936], [7.322, 6.864, 13.991], [2.716, 7.578, 11.092], [6.55, 6.152, 6.128], [5.223, 9.965, 22.856], [7.689, 8.546, 21.514], [2.674, 10.089, 22.969], [8.536, 2.016, 18.303], [0.022, 4.932, 20.866], [10.378, 1.225, 20.968], [2.684, 4.101, 16.123], [10.196, 10.117, 23.012], [9.525, 1.542, 22.659], [7.326, 4.166, 16.112], [10.348, 8.361, 20.888], [3.87, 3.113, 19.514], [9.292, 4.88, 22.526], [9.106, 8.647, 14.391], [1.074, 0.212, 14.29], [2.695, 8.667, 16.162], [5.968, 4.498, 18.193], [0.97, 6.758, 19.196], [2.785, 6.746, 22.897], [7.713, 4.694, 21.342], [4.458, 1.376, 18.802], [0.288, 3.205, 22.806], [8.158, 6.572, 22.987], [6.445, 10.15, 21.286], [5.873, 1.916, 17.46], [8.961, 9.931, 18.742], [5.185, 8.43, 20.782], [3.983, 7.228, 15.864], [5.253, 1.49, 21.05], [2.116, 10.136, 17.442], [3.928, 8.429, 22.408], [1.618, 3.201, 21.28], [5.247, 8.421, 18.752], [2.441, 8.456, 20.993], [1.33, 10.152, 21.363], [5.997, 6.64, 16.1], [3.98, 1.242, 22.66], [10.197, 1.228, 18.906], [2.498, 4.755, 17.998], [9.35, 8.221, 22.564], [0.098, 6.632, 22.868], [3.745, 9.829, 18.635], [2.518, 4.994, 21.053], [6.166, 10.451, 19.328], [5.506, 1.933, 23.668], [4.258, 4.961, 19.031], [6.754, 6.919, 19.255], [8.376, 3.152, 23.368], [6.654, 6.521, 21.47], [0.483, 4.855, 18.687], [7.764, 1.062, 21.938], [4.643, 4.041, 15.984], [4.048, 5.13, 22.562], [7.365, 5.865, 17.522], [2.357, 5.962, 15.54], [1.144, 10.229, 19.237], [9.248, 5.756, 18.297], [3.204, 3.206, 22.731], [0.406, 8.674, 17.098], [0.491, 3.907, 16.761], [4.155, 4.127, 13.108], [5.276, 6.958, 22.844], [2.458, 1.338, 21.139], [1.411, 6.656, 21.299], [7.4, 0.476, 17.713], [9.439, 2.504, 15.15], [5.736, 4.485, 23.348], [5.05, 5.356, 20.842], [7.133, 8.531, 15.487], [4.139, 6.922, 17.986], [9.789, 8.033, 18.497], [6.565, 2.999, 22.428], [0.797, 2.954, 19.366], [6.318, 9.141, 17.273], [9.306, 0.379, 14.23], [1.494, 9.805, 13.123], [2.362, 1.19, 14.341], [5.789, 5.029, 14.177], [6.434, 10.022, 13.577], [0.768, 7.589, 15.171], [5.966, 3.492, 16.902], [7.355, 3.481, 13.634], [7.923, 10.474, 15.873], [10.056, 6.38, 13.78], [6.34, 9.258, 11.393], [8.135, 3.416, 15.026], [1.918, 8.347, 13.432], [0.399, 1.146, 16.933], [3.022, 1.432, 17.397], [8.571, 1.373, 12.593]]}, "structure_after_r2SCAN": {"cell_angstrom": [10.5, 10.5, 29.0], "elements": "Si Si O O Si O Si O Si Si O O O O O O Si O O Si O O Si O O O O O Si O O O O Si O O Si Si O O Si O Si Si O O Si Si O O O O O O Si O O O O O O O Si O O Si O Si Si O O Si O O O O O O Hf O Hf O O O Hf O O O O O O O Hf O O Hf O O O Hf O Hf Hf Hf Hf O Hf O Hf Hf O Hf O O O O O Hf O O Hf Hf O O Hf Hf O O O O O O O O O Hf Hf O O O Hf O Hf Hf O O Y Be Be Y O Y Be O O O Y Be O O O O", "tags": "010100001110000111011110010011111110011000011100010101100011100111101110222111122111211111221222111121221221211221212112212121111211122211211112111111111111111111", "positions_angstrom": [[4.026, 0.804, 6.301], [0.092, 3.945, 11.368], [7.85, 9.579, 5.455], [10.329, 4.574, 9.91], [6.425, 9.243, 6.213], [7.815, 1.216, 8.669], [9.622, 6.257, 6.13], [5.628, 2.714, 8.948], [7.994, 3.077, 12.314], [1.558, 1.465, 11.327], [3.674, 6.939, 13.708], [0.784, 2.546, 5.61], [5.471, 4.987, 5.662], [0.204, 5.222, 5.43], [9.85, 6.064, 7.749], [8.15, 6.655, 9.808], [6.731, 1.869, 9.775], [1.899, 9.431, 9.234], [6.724, 6.075, 7.722], [6.57, 6.47, 9.305], [1.499, 4.549, 11.936], [3.583, 3.921, 10.35], [3.004, 3.835, 11.869], [9.876, 7.841, 5.783], [8.093, 5.905, 5.621], [5.829, 7.743, 9.946], [2.8, 4.302, 5.55], [1.184, 4.244, 7.623], [-0.238, 2.678, 16.054], [6.047, 0.635, 10.529], [1.485, 6.552, 9.038], [2.187, 1.572, 9.83], [3.297, 0.697, 14.335], [4.771, 4.066, 9.25], [5.785, 5.167, 9.875], [3.598, 0.368, 7.835], [8.024, 10.09, 8.579], [2.912, 7.94, 12.667], [1.176, 2.669, 15.148], [4.524, 2.376, 6.145], [1.084, 0.961, 5.914], [5.212, 10.276, 5.829], [9.383, 9.387, 6.025], [8.872, 7.915, 10.491], [0.209, 2.338, 11.233], [1.272, 10.51, 11.858], [1.238, 4.073, 6.011], [2.177, 0.593, 8.623], [4.113, 4.438, 7.802], [7.771, 7.821, 17.002], [6.049, 7.687, 5.814], [3.938, 9.262, 12.537], [2.629, 0.649, 5.433], [8.215, 9.359, 10.017], [8.35, 7.442, 13.554], [6.734, 9.429, 7.815], [9.28, 9.691, 7.63], [1.032, 0.646, 7.501], [7.358, 2.962, 10.824], [2.637, 2.271, 12.224], [-0.044, 8.011, 10.473], [10.432, 10.447, 5.332], [4.257, 4.004, 6.245], [4.509, 9.008, 15.11], [9.256, 4.134, 12.25], [1.506, 7.973, 9.881], [8.272, 7.996, 12.021], [0.467, 5.274, 8.643], [4.402, 10.119, 13.915], [6.808, 7.126, 13.943], [2.505, 7.598, 11.154], [6.55, 6.152, 6.128], [4.437, 10.162, 22.912], [6.903, 8.742, 21.569], [1.888, 10.285, 23.025], [7.86, 2.215, 18.332], [-0.757, 5.135, 20.913], [9.593, 1.45, 21.015], [2.045, 4.359, 16.138], [9.41, 10.313, 23.068], [8.739, 1.739, 22.715], [6.687, 4.312, 16.067], [9.562, 8.546, 20.949], [3.224, 3.304, 19.47], [8.506, 5.076, 22.582], [8.603, 8.819, 14.46], [0.638, 0.217, 14.462], [2.169, 8.83, 16.285], [5.373, 4.657, 18.22], [0.24, 6.98, 19.246], [1.999, 6.943, 22.952], [6.927, 4.891, 21.398], [3.789, 1.555, 18.803], [-0.497, 3.402, 22.861], [7.372, 6.768, 23.043], [5.659, 10.347, 21.342], [5.208, 2.104, 17.475], [8.284, 10.138, 18.776], [4.416, 8.618, 20.83], [3.464, 7.413, 15.852], [4.467, 1.686, 21.106], [1.47, 10.26, 17.53], [3.142, 8.625, 22.463], [0.832, 3.398, 21.336], [4.592, 8.614, 18.792], [1.655, 8.652, 21.049], [0.544, 10.348, 21.418], [5.474, 6.82, 16.091], [3.194, 1.439, 22.716], [9.508, 1.431, 18.939], [1.856, 5.019, 18.024], [8.564, 8.418, 22.62], [-0.688, 6.828, 22.924], [3.059, 9.992, 18.751], [1.732, 5.19, 21.108], [5.483, 10.659, 19.371], [4.72, 2.129, 23.724], [3.643, 5.146, 19.011], [6.078, 7.096, 19.321], [7.59, 3.348, 23.424], [5.868, 6.717, 21.525], [-0.158, 5.057, 18.721], [6.978, 1.258, 21.994], [3.987, 4.27, 16.075], [3.262, 5.326, 22.617], [6.731, 6.042, 17.569], [1.797, 6.201, 15.523], [0.417, 10.402, 19.307], [8.601, 5.849, 18.257], [2.418, 3.403, 22.786], [-0.222, 8.905, 17.122], [-0.079, 4.099, 16.799], [4.018, 4.343, 12.964], [4.491, 7.155, 22.899], [1.672, 1.534, 21.194], [0.626, 6.852, 21.354], [6.727, 0.67, 17.75], [8.875, 2.684, 15.241], [4.95, 4.681, 23.403], [4.269, 5.547, 20.88], [6.572, 8.739, 15.517], [3.594, 7.083, 17.973], [9.13, 8.274, 18.516], [5.779, 3.196, 22.484], [0.107, 3.157, 19.401], [5.669, 9.316, 17.31], [8.843, 0.531, 14.392], [1.195, 9.951, 13.224], [1.867, 1.245, 14.606], [5.42, 5.252, 14.2], [6.013, 10.192, 13.626], [0.279, 7.876, 15.199], [5.331, 3.673, 16.915], [7.093, 3.774, 13.544], [7.348, 10.645, 15.952], [9.531, 6.505, 14.026], [6.09, 9.285, 11.39], [7.624, 3.613, 15.02], [1.581, 8.467, 13.478], [-0.23, 1.33, 16.989], [2.381, 1.539, 17.393], [8.351, 1.574, 12.723]]}, "run_times": ["melt and quench of 2 cells with the learned potential PET-MAD, 64 runs (162 atoms): 2,547 to 5,842 s each on 4 vCPUs (AMD EPYC, Intel Xeon).", "r²SCAN relaxation, 128 runs (162 atoms): 96 to 943 s each on 16 vCPUs (AMD EPYC, Intel Xeon).", "HSE06 single point, 4 runs (162 atoms): 410 to 901 s each on 16 vCPUs (AMD EPYC, Intel Xeon)."]}